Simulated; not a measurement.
{"formula": "YPd8In2", "space_group": "C2/m", "property": "optical response and colour of a metal", "method": {"name": "r²SCAN", "program": "dft", "known_error": "In our tests on 21 metals, its reflectance near 633 nm missed the measured one by 4 percentage points in the median, but by 19 to 28 in copper, TiN and AuAl₂, and in an earlier test by 38 in VN."}, "notes": ["The spectrum is that of independent particles, without local fields or spin–orbit coupling. The free electrons' damping isn't calculated, but taken as 0.1 eV. The transitions between bands are smeared by 0.1 eV, and their lifetimes, which would smooth peaks and dips, are left out.", "A reflectance is a flat surface's at normal incidence, and the colour is that of its mirror reflection in daylight. They and ε are means over polarisations. The film is free-standing and has that mean ε, and the sunlight is AM1.5G. The sphere is far smaller than the wavelength, and a value for a range is a mean over photon energy.", "The lowest plasmon is taken as the first energy at which ε₁ rises through zero with an ε₂ under 2, or under 5 if that zero is sharp."], "values": {"unscreened_plasma_energy_of_free_electrons_eV": 4.01, "least_unscreened_plasma_energy_over_polarisations_eV": 3.69, "polarisation_of_plasmon_and_onset": "in the direction in which the crystal conducts best", "lowest_plasmon_eV": null, "interband_onset_eV": null, "reflectance_percent": {"450 nm": 50, "550 nm": 54, "633 nm": 57, "650 nm": 58}, "permittivity_at_633_nm": {"ε1": -4.7, "ε2": 18}, "interband_ε2": {"0.5 eV": 85, "0.75 eV": 55, "1 eV": 37, "1.25 eV": 26, "1.5 eV": 21, "2 eV": 17, "3 eV": 12, "5 eV": 6.2}, "plasmonic_quality_−ε1/ε2_at_633_nm": 0.26, "colour_CIELAB": {"L*": 79, "a*": 1, "b*": 4, "C*": 4}, "sunlight_absorbed_by_an_opaque_piece_percent": 38, "daylight_through_a_10_nm_film_percent": 27, "width_of_hyperbolic_range_eV": 0.0, "absorption_of_a_small_sphere_in_water_um2_per_um3": {"400 to 700 nm": 19, "700 to 1350 nm": 5.5}, "mean_interband_ε2_from_800_to_2500_nm": 41}, "structure": {"cell": {"a": 14.402, "b": 4.145, "c": 6.465, "beta": 107.86}, "sites": [["Y", "2a", 0, 0, 0], ["Pd", "4i", 0.0947, 0, 0.464], ["Pd", "4i", 0.1805, 0, 0.915], ["Pd", "4i", 0.357, 0, 0.8019], ["Pd", "4i", 0.4598, 0, 0.2791], ["In", "4i", 0.2798, 0, 0.3426]], "relaxed_in": "r²SCAN", "starting_structure": "a calculated one from the Alexandria database"}, "ground_state": {"method": "r²SCAN", "program": "dft", "energy_above_hull_meV_per_atom": 70, "magnetic_order": "none"}, "notes_on_the_results": {"notes": ["The free electrons' plasma energy is 4.01 eV (4.2 nearly perpendicular to the bc plane, 4.1 along b and 3.7 at 4° from c). The plasmon is given for light polarised in the direction in which the crystal conducts best. That polarisation's ε₁ first rises through zero at 9.59 eV, but with an ε₂ of 2.1 that is too damped to count as a plasmon. With such a loss a zero counts only if its width is under a fifth of its energy, and this one's width is more than that energy. That polarisation has no plasmon up to 24 eV.", "For light polarised in the direction in which the crystal conducts best, the ε₂ of the transitions between bands is already over 1 at 0.3 eV, the lowest energy that is looked at, so no onset is given.", "At 633 nm, depending on the polarisation, the reflectance runs from 54 to 59%, a contrast of 5 points.", "The absorption of a small sphere of it in water has no strong, clear peak between 0.5 and 5 eV, but rises to 73 μm² per μm³ by 5 eV. The sphere's plasmon needs ε₁ near −3.5 and a small ε₂.", "From 7.69 eV to 7.92 eV, ε₁ is negative for one polarisation and positive for another. But to count as hyperbolic it has to be larger in size than ε₂ in both, and no such range is 0.05 eV wide. Within that stretch it comes nearest at 7.80 eV, where ε is −0.57 + 3.3i at 30° from c and 0.10 + 3.4i along b."]}, "run_times": {"this_property": ["r²SCAN single point with independent-particle optics (11 atoms, 384 k-points, 192 bands, k·p interpolation between the k-points): 2.5 min on 16 vCPUs (Intel Xeon)."]}}